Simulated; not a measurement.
{"film": "amorphous In–Ga–Zn oxide (In:Ga:Zn = 3:1:2)", "defect": "one added H", "method": "Plane-wave PAW DFT in VASP 6.6.1, with the potentials In_d, Ga_d_GW, Zn, O and H, at 450 eV, in a periodic amorphous cell of about 72 metal atoms, made self-consistent at the one k-point (¼, ¼, ¼). Each run begins with a rough one in PBEsol, which in a charged cell gives a BRMIX warning, as it starts from neutral atoms. Every run is a single point at a structure that r²SCAN relaxed in our DFT code, in a cell that a learned potential had quenched. A defect's structure is a minimum from a search about one site. It needn't be the lowest there, nor its charge the stable one. The cell has one defect for about 100 O, and a uniform background cancels any charge. Its O are matched to the perfect film's by the least movement, which also names any vacant site, and a distance from the defect is from the nearest of that site and its H. The O K edge is the absorption of X-rays by one O's 1s electron, in the dipole approximation, as the mean of three polarisations. The cell is made self-consistent, without spin, with a whole 1s electron or half of one taken from that O and from the cell, in the meta-GGA r²SCAN or LAK. With that density held, the empty levels are found at four special k-points. A line's energy is its level, plus the cost in total energy of the whole hole in the same functional, plus one constant for each method, which puts crystalline ZnO's highest peak at 537.6 eV, the median of seven published spectra, which span 1.1 eV. Lines are Gaussians, 1 eV wide at half height, and there are no vibrations or excitations of a second electron. Everything is for 528 to 548 eV. The edge is where the cross-section first reaches 0.25 Mb, the mean energy is weighted by it, and a peak is a maximum that stands out by 3% of the highest. An initial-state shift is the depth of r²SCAN's 1s level with no hole, less the mean in the perfect cell. For that, the levels of the half of the atoms that lie furthest from the defect are aligned with the perfect cell's. The O is the hydroxyl's, or at a vacancy the one within 4 Å whose level the vacancy changes most, up or down. It's compared with the O at the same site of the perfect film. A film's spectrum would be the mean over all its O. The initial-state shifts aren't corrected for the charged defect's periodic images or background. In, Ga and Zn count as bonded to O within 2.65, 2.35 and 2.5 Å, and to H within 2.45, 2.2 and 2.25, and H to O within 1.3.", "film's_making": "The film is modelled by 7 cubic, periodic and stoichiometric cells of 168 atoms, with no surface and no hydrogen of their own. A learned potential cooled each from a melt, at 10 K/ps from 1,900 to 700 K, at no pressure. 1 more of this film's cells was dropped for beginning to crystallise. r²SCAN relaxed the cells to zero pressure, though a cube keeps a shear stress of about 1 GPa, and aged them: it put a vacancy (neutral, and +2) or a proton at each O, or a hydride beside each metal atom, relaxed, undid that and relaxed again, and kept any form that was over 0.04 eV lower with no O–O or metal–metal bond. A wider search can still find lower ones. A sputtered or ALD film isn't made so, and its structure may differ.", "known_errors": "At three sites in r²SCAN with a whole hole, a 3×3×3 mesh in place of the four k-points changed the cross-section by 1% on average, and moved the edge and peaks by at most 0.1 eV, though a faint peak can come or go. No larger cell was tried, and no second code has repeated a spectrum.", "lab_check": "Six measured peaks of crystalline β-Ga₂O₃, In₂O₃ and Mg(OH)₂ were compared with our nearest ones. On the scale that we had fixed beforehand, from the highest peaks of ZnO and MgO, r²SCAN's with a whole hole were 1.0 eV off on average, or 30% of the peaks' spacing, which misses our bar of 15%. That matched different peaks of MgO, so after seeing the spectra we set the scale here on ZnO alone. On it the miss is 0.5 eV (15%) with a whole hole in either functional, which is no fresh test. Half a hole does as well on the oxides, but gives no separate first peak in the hydroxide. The heights weren't checked, and we found no measured spectrum of a film like these or of a defect.", "series": "O K edges: added H atoms in amorphous In–Ga–Zn oxide (In:Ga:Zn = 3:1:2)", "cell": {"name": "cell 5, site 79", "atoms_with_no_defect": "In36 Ga12 Zn24 O96", "side_Å": 13.01, "film's_density_g/cm³": 6.19}, "charge": "+1", "hydrogen_is": "a hydroxyl", "atoms_within_4_Å_of_the_defect_or_described_below,_by_their_numbers_in_this_cell,_xyz_in_Å": "H 168: 0.00 0.00 0.00; O 149: 0.64 -0.69 -0.25; O 133: -0.39 1.16 2.05; O 159: -1.90 1.39 -0.48; Zn 62: 1.60 -1.50 1.29; O 97: 2.05 1.72 -0.15; In 20: 0.15 -1.78 -2.05; Ga 37: 2.62 0.16 -1.06; Ga 45: -1.87 1.90 1.31; In 24: 1.53 1.90 1.87; O 107: -1.36 -0.55 -2.82; O 74: 1.99 -0.10 2.52; O 79: -1.61 -1.56 2.34; Zn 65: -2.15 -2.42 0.70; Zn 61: -0.08 -0.27 3.41; In 35: -3.03 0.12 -1.64; O 105: 2.16 -0.81 -2.57; O 162: -1.19 -3.16 -0.86; O 112: 3.28 -1.44 0.05; O 138: -3.50 -1.22 -0.11; Zn 57: 1.46 3.13 -1.54; O 111: 1.29 -3.31 1.76", "about_this_form": ["This form is a minimum in r²SCAN, but not in HSE06. Relaxing it in HSE06 in our DFT code led to another structure, with a move of 0.6 Å and a formation energy about 0.1 eV lower. All values here, HSE06's included, are at r²SCAN's structure."], "O": "atom 149", "is": "a hydroxyl's O", "neighbours_(and_how_many_O_each_metal_has)": "Zn at 1.99 Å (4 O), In at 2.16 Å (6 O), Ga at 2.30 Å (5 O); H at 0.973 Å", "from_the_defect_Å": 0.97, "in_the_perfect_film": "Zn at 1.92 Å (4 O), Ga at 1.92 Å (5 O), In at 2.05 Å (6 O)", "moved_from_there_Å": 0.32, "initial-state_shift_in_r²SCAN_eV": 1.06, "of_which_the_change_from_the_perfect_film_eV": 1.54, "absorption_in_the_perfect_film": {"cross-section_in_Mb_at_every_0.5_eV_from_528_eV": {"r²SCAN, whole hole": "0.00 0.00 0.00 0.00 0.01 0.04 0.11 0.23 0.40 0.63 0.86 0.93 0.89 0.80 0.68 0.56 0.53 0.54 0.58 0.61 0.65 0.72 0.73 0.69 0.70 0.73 0.71 0.61 0.54 0.47 0.41 0.36 0.31 0.30 0.31 0.33 0.32 0.31 0.33 0.34 0.36", "r²SCAN, half a hole": "0.00 0.00 0.00 0.01 0.04 0.08 0.15 0.24 0.38 0.59 0.78 0.88 0.95 0.97 0.82 0.64 0.59 0.61 0.65 0.68 0.77 0.84 0.80 0.78 0.82 0.90 0.90 0.84 0.76 0.65 0.53 0.42 0.37 0.37 0.40 0.38 0.36 0.37 0.39 0.41 0.41", "LAK, whole hole": "0.00 0.00 0.00 0.00 0.02 0.05 0.12 0.24 0.41 0.63 0.86 0.93 0.87 0.78 0.66 0.56 0.52 0.52 0.56 0.59 0.62 0.69 0.71 0.68 0.67 0.69 0.67 0.57 0.50 0.44 0.40 0.36 0.31 0.29 0.30 0.33 0.32 0.31 0.34 0.35 0.37"}, "peaks_in_eV_(and_Mb)": {"r²SCAN, whole hole": "533.4 (0.94), 538.8 (0.74), 540.6 (0.73)", "r²SCAN, half a hole": "534.3 (0.98), 538.5 (0.84), 540.7 (0.91), 545.1 (0.40)", "LAK, whole hole": "533.4 (0.93), 538.8 (0.72)"}, "edge_eV": {"r²SCAN, whole hole": 531.57, "r²SCAN, half a hole": 531.54, "LAK, whole hole": 531.53}, "mean_energy_eV": {"r²SCAN, whole hole": 538.55, "r²SCAN, half a hole": 538.81, "LAK, whole hole": 538.52}}, "absorption_with_the_defect": {"cross-section_in_Mb_at_every_0.5_eV_from_528_eV": {"r²SCAN, whole hole": "0.00 0.00 0.00 0.00 0.00 0.00 0.00 0.00 0.00 0.01 0.05 0.14 0.29 0.50 0.82 1.12 1.31 1.45 1.41 1.10 0.88 0.85 0.86 0.87 0.84 0.75 0.64 0.62 0.58 0.47 0.39 0.34 0.31 0.29 0.28 0.28 0.27 0.27 0.30 0.33 0.37", "r²SCAN, half a hole": "0.00 0.00 0.00 0.00 0.00 0.00 0.00 0.00 0.01 0.04 0.09 0.16 0.25 0.42 0.61 0.70 0.78 0.91 1.00 0.98 0.99 1.09 1.20 1.33 1.34 1.12 0.99 0.94 0.81 0.66 0.55 0.47 0.40 0.36 0.34 0.32 0.31 0.32 0.34 0.37 0.39", "LAK, whole hole": "0.00 0.00 0.00 0.00 0.00 0.00 0.00 0.00 0.00 0.01 0.05 0.14 0.29 0.51 0.85 1.23 1.42 1.48 1.36 1.01 0.79 0.76 0.77 0.79 0.79 0.74 0.64 0.61 0.59 0.49 0.40 0.34 0.31 0.29 0.28 0.28 0.27 0.26 0.29 0.32 0.35"}, "peaks_in_eV_(and_Mb)": {"r²SCAN, whole hole": "536.7 (1.48)", "r²SCAN, half a hole": "539.8 (1.37)", "LAK, whole hole": "536.5 (1.48)"}, "edge_eV": {"r²SCAN, whole hole": 533.88, "r²SCAN, half a hole": 533.99, "LAK, whole hole": 533.88}, "mean_energy_eV": {"r²SCAN, whole hole": 539.2, "r²SCAN, half a hole": 539.89, "LAK, whole hole": 539.15}}, "change_from_the_perfect_film_eV": {"edge": {"r²SCAN, whole hole": 2.31, "r²SCAN, half a hole": 2.45, "LAK, whole hole": 2.35}, "mean energy": {"r²SCAN, whole hole": 0.66, "r²SCAN, half a hole": 1.08, "LAK, whole hole": 0.64}}, "run_times": ["r²SCAN ground state, with core levels and field gradients, in VASP, 2 runs (168 to 169 atoms): 627 to 713 s each on 16 vCPUs (AMD EPYC).", "r²SCAN single point with a core hole, and its absorption at that density, in VASP, 2 runs (168 to 169 atoms): 1,584 to 2,428 s each on 16 vCPUs (AMD EPYC).", "r²SCAN single point with half a core hole, and its absorption at that density, in VASP, 2 runs (168 to 169 atoms): 1,675 to 2,397 s each on 16 vCPUs (AMD EPYC, Intel Xeon).", "LAK single point with a core hole, and its absorption at that density, in VASP, 2 runs (168 to 169 atoms): 2,041 to 2,485 s each on 16 vCPUs (AMD EPYC, Intel Xeon).", "LAK ground state, with core levels and field gradients, in VASP, 2 runs (168 to 169 atoms): 633 to 826 s each on 16 vCPUs (AMD EPYC, Intel Xeon)."]}